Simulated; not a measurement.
{"formula": "NaAg3F6", "space_group": "Amm2", "property": "a calculation that gave no result", "of": {"calculation": "a fit to the energies of spin orders", "settings": {"transition": "Néel"}}, "method": {"name": "a fit to the energies of spin orders, for the crystal as relaxed in r²SCAN", "program": "The DFT code for the ground state"}, "notes": ["The remaining notes are on the crystal's structure and ground state.", "r²SCAN can choose the wrong magnetic order, or give one to a crystal that really has none."], "caution": "The crystal's structure or ground state is in some doubt; see the notes after the results.", "structure": {"cell": {"a": 3.703, "b": 7.462, "c": 11.198}, "sites": [["Na", "2a", 0, 0, 0], ["Ag", "2a", 0, 0, 0.491], ["Ag", "4e", 0.5, 0.2403, 0.7435], ["F", "2b", 0.5, 0, 0.1563], ["F", "2b", 0.5, 0, 0.8579], ["F", "4d", 0, 0.2, 0.3661], ["F", "4d", 0, 0.2049, 0.6143]], "relaxed_in": "r²SCAN", "starting_structure": "a calculated one from the Alexandria database"}, "ground_state": {"method": "r²SCAN", "program": "dft", "energy_above_hull_meV_per_atom": 44, "magnetic_order": "antiferromagnetic"}, "notes_on_the_results": {"notes": ["The calculation in r²SCAN gave no ordering temperature. The couplings were to be fitted to the energies of collinear orders. 14 runs were made, in cells of up to 40 atoms, of which 7 are left out, for moments that changed their sizes or directions. The k-meshes have 32 to 60 points. That leaves too few to fix the couplings, so there are no values. Spins that turn over or change size with their order don't follow a Heisenberg model.", "The remaining notes are on the crystal's structure and ground state.", "The crystal's relaxation began in space group Cmmm with 10 atoms in the primitive cell, and didn't keep that symmetry.", "Without a U, the gap in r²SCAN of a compound with moments on an open d shell can be several times too narrow."]}, "run_times": {"this_calculation": ["r²SCAN single point, 4 runs (20 atoms, 60 k-points, spin-polarised): 40 to 58 s each on 4 vCPUs (Intel Xeon), summing to 3.2 min.", "r²SCAN single point, 10 runs (spin-polarised): from 25 s (20 atoms, 60 k-points) to 68 s (40 atoms, 45 k-points) on 16 vCPUs (Intel Xeon), summing to 8.2 min.", "Together these used 2.4 vCPU-hours."]}}